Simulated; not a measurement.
{"formula": "Bi7Sb", "space_group": "Cm", "property": "relaxed structure and formation energy", "method": {"name": "r²SCAN+rVV10", "program": "dft"}, "notes": ["A learned potential took the relaxation's first steps, and DFT finished it. No distortion of lower symmetry was looked for, except any that an order of spins or orbitals brings, so the crystal may be unstable against one.", "The hull is built from a list of measured and predicted phases of these elements, in the same method. Most of those were relaxed by a learned potential and then loosely by DFT, which in a few left the potential's cell as it was.", "Without spin–orbit coupling, which lowers free atoms of Tl, Pb, Bi and Po, the cohesive energy is too high.", "A label such as Bi1 counts that element's sites, in the structure's order.", "The formation energy is relative to rhombohedral Bi and rhombohedral Sb.", "Our list of phases has no other structure of this formula, so none was compared."], "structure": {"cell": {"a": 9.533, "b": 9, "c": 7.78, "beta": 122.85}, "sites": [["Bi", "2a", 0, 0, 0], ["Bi", "2a", 0.203, 0, 0.4687], ["Bi", "2a", 0.5054, 0, 0.0147], ["Bi", "4b", 0.0038, 0.2536, 0.5036], ["Bi", "4b", 0.2041, 0.2507, 0.9723], ["Sb", "2a", 0.6994, 0, 0.4712]], "relaxed_in": "r²SCAN+rVV10", "before_relaxation": {"source": "a calculated one from the Open Quantum Materials Database", "space_group": "Cm", "cell": {"a": 9.557, "b": 9.086, "c": 7.878, "beta": 122.97}, "sites": [["Bi", "2a", 0, 0, 0], ["Bi", "2a", 0.2045, 0, 0.4683], ["Bi", "2a", 0.5058, 0, 0.0196], ["Bi", "4b", 0.0037, 0.2542, 0.504], ["Bi", "4b", 0.2057, 0.2517, 0.9725], ["Sb", "2a", 0.7037, 0, 0.4757]]}}, "values": {"formation_energy_eV_per_atom": 0.001, "energy_above_hull_meV_per_atom": null, "cohesive_energy_eV_per_atom": 2.58, "band_gap_eV": 0.0, "states_at_fermi_level_per_eV_per_atom": null, "unenhanced_sommerfeld_coefficient_mJ_per_K2_per_mol_of_atoms": null, "density_g_per_cm3": 9.38, "volume_Å3_per_atom": 35.05, "magnetic_order": "none", "formation_energy_with_spin_orbit_eV_per_atom": 0.002, "band_gap_with_spin_orbit_eV": 0.0, "states_at_fermi_level_with_spin_orbit_per_eV_per_atom": null, "dimensions_of_bonding": 3, "is_polar": true, "nearest_neighbours_Å": {"Bi–Sb": 2.98, "Bi–Bi": 3.06}, "neighbours": {"Bi1": "5 Bi (3 at 3.06 and 2 at 3.52 Å) and 1 Sb at 3.51 Å", "Bi2": "6 Bi (3 at 3.06 to 3.07 and 3 at 3.52 to 3.62 Å) [octahedron, uneven bonds, angles 78 to 96°]", "Bi3": "1 Sb at 2.98 Å and 5 Bi (2 at 3.07, 2 at 3.52 and 1 at 3.62 Å)", "Bi4": "2 Sb at 3.00 and 3.59 Å and 4 Bi (2 at 3.06 to 3.07 and 2 at 3.52 to 3.53 Å)", "Bi5": "6 Bi (3 at 3.06 to 3.07 and 3 at 3.52 to 3.53 Å) [octahedron, uneven bonds, angles 77 to 96°]", "Sb": "6 Bi (3 at 2.98 to 3.00 and 3 at 3.51 to 3.59 Å) [octahedron, uneven bonds, angles 79 to 96°]"}, "lowest_mixture_of_other_formulas": null, "energy_above_that_mixture_meV_per_atom": null}, "notes_on_the_results": {"notes": ["The values with spin–orbit coupling rest on a further run, with no atom moved. All the others leave it out. Its states at the Fermi level have no value with spin–orbit coupling, since the further runs, on their own k-points, don't agree well enough with the ground state.", "The strongest bonds, judged by their lengths, form a three-dimensional network, which would be layers without the Bi–Bi bonds of 3.52 Å or more.", "The relaxed crystal is itself among the listed phases, one from OQMD.", "No moments survive from a start with parallel spins.", "It has no gap, as the valence and conduction bands overlap, by at least 0.36 eV.", "With spin–orbit coupling any gap is at most 0.05 eV.", "No value is given for the states at the Fermi level or the Sommerfeld coefficient, since the k-mesh may be too coarse for them."], "on_the_method": {"known_error": "On compounds with a large volume per atom in our tests, it missed measured formation enthalpies by 0.06 eV per atom and volumes by 1.7% on average. Its competing phases and elements may have used any of our builds. Put on one zero, their energies agreed within 0.13 meV per atom in nine of ten, but about one magnetic run in fifty ended in another state."}}, "run_times": {"relaxation_and_ground_state": ["The learned potential PET-MAD, first guess at the structure, which DFT may not use (8 atoms): 16 s on 4 vCPUs (AMD EPYC).", "r²SCAN+rVV10 single point, 2 runs (8 atoms): 17 s (128 k-points, light settings) and 21 s (32 k-points, spin-polarised) on 4 vCPUs (AMD EPYC).", "r²SCAN+rVV10 single point (8 atoms, 128 k-points, spin-polarised, light settings): 11 s on 16 vCPUs (AMD EPYC).", "r²SCAN+rVV10 relaxation, 2 runs (8 atoms): 24 s (147 k-points, 9 steps) and 41 s (320 k-points, 7 steps) on 16 vCPUs (AMD EPYC).", "r²SCAN+rVV10 single point with band energies, 3 runs (8 atoms, 180 k-points): from 11 s (bands at 30 k-points) to 20 s (bands at 227 k-points) on 16 vCPUs (AMD EPYC), summing to 46 s.", "r²SCAN+rVV10 single point with density of states (8 atoms, 75 k-points, 600-point k-mesh for the density of states): 27 s on 16 vCPUs (AMD EPYC).", "r²SCAN+rVV10+SOC single point with density of states (8 atoms, 75 k-points, 600-point k-mesh for the density of states): 2.9 min on 16 vCPUs (AMD EPYC).", "r²SCAN+rVV10+SOC single point with band energies (8 atoms, 75 k-points, bands at 12 k-points): 20 s on 16 vCPUs (AMD EPYC).", "Together these used 95 vCPU-minutes."]}}